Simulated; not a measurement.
{"material": "amorphous B₀.₇Dy₀.₃O₁.₅ on 4H-SiC", "family": "amorphous insulators on GaN and silicon carbide", "design": {"channel": "4H-SiC", "host": "B", "guest": "Dy", "share": 0.3, "nitrogen": 0}, "what": "one periodic stack of amorphous B₀.₇Dy₀.₃O₁.₅ and 4H-SiC(0001), with two interfaces", "formula": "Dy13B31C120H24O78Si120", "method": "Quenched from the melt with the learned potential PET-MAD, and partly relaxed in r²SCAN (our DFT code) with the channel's inner planes held. The barriers use this stack's line-up, HSE06 edges for the channel, and dielectric-dependent PBE0 edges for the vibrating glass. The channel is two mirrored halves, whose backs are capped with hydrogen and face each other across a gap.", "check_against_measurements": {"summary": "Barriers for holes were compared with 18 photoemission values from three groups, mostly of simple oxides on GaN. A change of insulator within one group's values was 0.63 eV off, against 1.03 eV for predicting no change, but among the metal oxides alone it was hardly better than predicting no change. Barriers for electrons failed the same check (1.6 eV off, no better than no change), and oxynitrides, the interface's own dipole and the other properties are unchecked.", "properties": {"barrier for holes": {"bar": "missed, with an error in a change of 0.63 eV, where 0.5 was allowed and predicting no change gives 1.03", "least_change_taken_as_resolved": "0.65 eV"}}, "failed": {"barrier for electrons": "an error in a change of 1.63 eV, against a bar of 0.50 and 1.60 for predicting no change"}}, "known_limit": "Against 12 measured cases on GaN and SiC, ten of this method's conduction edges were within about 0.8 eV, as often high as low. MgO's was about 3 eV too low, and that of an oxide of Al and Ti 1.5 eV too high. So a change in the barrier for electrons between insulators was no better than predicting none. Where our DFT code holds a lanthanide's 4f shell in the core, it uses pslibrary's PAW files with an added f projector. That projector was set by agreement with VASP, so a repeat in VASP isn't wholly independent.", "caveats": ["The learned potential treated Dy as Y. DFT has Dy with its 4f shell in the core, so the edges leave out any 4f levels.", "By our own rule, a cell is partly crystallised if its cations' strongest Bragg peak is over half a perfect crystal's. Glassy ones have 0.15 to 0.4 of it, and some lie between.", "The hybrid's gaps of these glasses can miss those of real films by about 2 eV either way. Silica's is 9.9 eV against a measured 8.9 (Afanas'ev and Stesmans, 2000), and MgO's barriers on GaN are 2.3 eV for holes and 0.1 for electrons, against a measured 1.2 and 2.8 (Supardan and colleagues, 2019)."], "quench_ps": 14.1, "partly_crystallised": false, "strongest_bragg_peak_of_the_cations": 0.164, "barriers_ev": {"electrons": 2.551, "holes": 2.398}, "r2scan_gap_at_one_k_point_ev": 2.604, "largest_force_left_ev_angstrom": 0.234, "structure_from_learned_potential": {"lattice_angstrom": [[9.228, 5.328, 0.0], [-9.228, 5.328, 0.0], [0.0, 0.0, 44.688]], "sites_fractional": [["Si", 0.9986, 0.4975, 0.6129], ["Si", 0.1668, 0.8321, 0.6134], ["Si", 0.0064, 0.004, 0.6132], ["Si", 0.1597, 0.3358, 0.613], ["Si", 0.3339, 0.6657, 0.6141], ["Si", 0.3304, 0.1695, 0.6117], ["Si", 0.5018, 0.5032, 0.6134], ["Si", 0.671, 0.834, 0.6154], ["Si", 0.5021, 0.0046, 0.6145], ["Si", 0.6678, 0.3358, 0.6139], ["Si", 0.8344, 0.6679, 0.6141], ["Si", 0.8302, 0.1634, 0.6109], ["C", 0.1672, 0.6662, 0.5998], ["C", 0.3329, 0.0007, 0.5999], ["C", 0.1653, 0.171, 0.5986], ["C", 0.3324, 0.4997, 0.5996], ["C", 0.5018, 0.8353, 0.6013], ["C", 0.4999, 0.3347, 0.5998], ["C", 0.668, 0.6679, 0.5994], ["C", 0.8367, 0.9987, 0.5994], ["C", 0.6652, 0.168, 0.5988], ["C", 0.8347, 0.502, 0.5994], ["C", 0.0021, 0.8355, 0.5997], ["C", 0.9957, 0.3327, 0.5978], ["Si", 0.1667, 0.6666, 0.5571], ["Si", 0.3333, 0.9998, 0.5572], ["Si", 0.1659, 0.1675, 0.5565], ["Si", 0.3333, 0.5, 0.5572], ["Si", 0.5005, 0.8337, 0.5579], ["Si", 0.5002, 0.3339, 0.5571], ["Si", 0.6669, 0.667, 0.5573], ["Si", 0.834, 0.9991, 0.557], ["Si", 0.666, 0.1669, 0.5568], ["Si", 0.8335, 0.5003, 0.5572], ["Si", 0.0001, 0.8336, 0.5572], ["Si", 0.9991, 0.3333, 0.5563], ["C", 0.1667, 0.5, 0.5429], ["C", 0.3333, 0.8333, 0.5429], ["C", 0.1667, 1.0, 0.5429], ["C", 0.3333, 0.3333, 0.5429], ["C", 0.5, 0.6667, 0.5429], ["C", 0.5, 0.1667, 0.5429], ["C", 0.6667, 0.5, 0.5429], ["C", 0.8333, 0.8333, 0.5429], ["C", 0.6667, 1.0, 0.5429], ["C", 0.8333, 0.3333, 0.5429], ["C", 0.0, 0.6667, 0.5429], ["C", 0.0, 0.1667, 0.5429], ["Si", 0.1667, 0.5, 0.5005], ["Si", 0.3333, 0.8333, 0.5005], ["Si", 0.1667, 1.0, 0.5005], ["Si", 0.3333, 0.3333, 0.5005], ["Si", 0.5, 0.6667, 0.5005], ["Si", 0.5, 0.1667, 0.5005], ["Si", 0.6667, 0.5, 0.5005], ["Si", 0.8333, 0.8333, 0.5005], ["Si", 0.6667, 1.0, 0.5005], ["Si", 0.8333, 0.3333, 0.5005], ["Si", 0.0, 0.6667, 0.5005], ["Si", 0.0, 0.1667, 0.5005], ["C", 0.1667, 0.6667, 0.4864], ["C", 0.3333, 0.0, 0.4864], ["C", 0.1667, 0.1667, 0.4864], ["C", 0.3333, 0.5, 0.4864], ["C", 0.5, 0.8333, 0.4864], ["C", 0.5, 0.3333, 0.4864], ["C", 0.6667, 0.6667, 0.4864], ["C", 0.8333, 0.0, 0.4864], ["C", 0.6667, 0.1667, 0.4864], ["C", 0.8333, 0.5, 0.4864], ["C", 0.0, 0.8333, 0.4864], ["C", 0.0, 0.3333, 0.4864], ["Si", 0.1667, 0.6667, 0.4442], ["Si", 0.3333, 0.0, 0.4442], ["Si", 0.1667, 0.1667, 0.4442], ["Si", 0.3333, 0.5, 0.4442], ["Si", 0.5, 0.8333, 0.4442], ["Si", 0.5, 0.3333, 0.4442], ["Si", 0.6667, 0.6667, 0.4442], ["Si", 0.8333, 0.0, 0.4442], ["Si", 0.6667, 0.1667, 0.4442], ["Si", 0.8333, 0.5, 0.4442], ["Si", 0.0, 0.8333, 0.4442], ["Si", 0.0, 0.3333, 0.4442], ["C", 1.0, 0.5, 0.4302], ["C", 0.1667, 0.8333, 0.4302], ["C", 0.0, 0.0, 0.4302], ["C", 0.1667, 0.3333, 0.4302], ["C", 0.3333, 0.6667, 0.4302], ["C", 0.3333, 0.1667, 0.4302], ["C", 0.5, 0.5, 0.4302], ["C", 0.6667, 0.8333, 0.4302], ["C", 0.5, 1.0, 0.4302], ["C", 0.6667, 0.3333, 0.4302], ["C", 0.8333, 0.6667, 0.4302], ["C", 0.8333, 0.1667, 0.4302], ["Si", 1.0, 0.5, 0.3879], ["Si", 0.1667, 0.8333, 0.3879], ["Si", 0.0, 0.0, 0.3879], ["Si", 0.1667, 0.3333, 0.3879], ["Si", 0.3333, 0.6667, 0.3879], ["Si", 0.3333, 0.1667, 0.3879], ["Si", 0.5, 0.5, 0.3879], ["Si", 0.6667, 0.8333, 0.3879], ["Si", 0.5, 1.0, 0.3879], ["Si", 0.6667, 0.3333, 0.3879], ["Si", 0.8333, 0.6667, 0.3879], ["Si", 0.8333, 0.1667, 0.3879], ["C", 0.1667, 0.6667, 0.3737], ["C", 0.3333, 0.0, 0.3737], ["C", 0.1667, 0.1667, 0.3737], ["C", 0.3333, 0.5, 0.3737], ["C", 0.5, 0.8333, 0.3737], ["C", 0.5, 0.3333, 0.3737], ["C", 0.6667, 0.6667, 0.3737], ["C", 0.8333, 0.0, 0.3737], ["C", 0.6667, 0.1667, 0.3737], ["C", 0.8333, 0.5, 0.3737], ["C", 0.0, 0.8333, 0.3737], ["C", 0.0, 0.3333, 0.3737], ["H", 0.1667, 0.6667, 0.3498], ["H", 0.3333, 0.0, 0.3498], ["H", 0.1667, 0.1667, 0.3498], ["H", 0.3333, 0.5, 0.3498], ["H", 0.5, 0.8333, 0.3498], ["H", 0.5, 0.3333, 0.3498], ["H", 0.6667, 0.6667, 0.3498], ["H", 0.8333, 0.0, 0.3498], ["H", 0.6667, 0.1667, 0.3498], ["H", 0.8333, 0.5, 0.3498], ["H", 0.0, 0.8333, 0.3498], ["H", 0.0, 0.3333, 0.3498], ["Si", 0.995, 0.503, 0.0016], ["Si", 0.1683, 0.8346, 0.003], ["Si", 0.0116, 0.0067, 0.0003], ["Si", 0.1644, 0.3379, 0.0016], ["Si", 0.3301, 0.6767, 0.9982], ["Si", 0.3318, 0.1666, 0.0007], ["Si", 0.5004, 0.5037, 0.0004], ["Si", 0.6704, 0.8351, 0.9995], ["Si", 0.5063, 0.0121, 0.9967], ["Si", 0.6727, 0.3398, 0.0012], ["Si", 0.832, 0.6766, 0.9999], ["Si", 0.842, 0.1725, 0.0007], ["C", 0.1644, 0.6665, 0.0151], ["C", 0.3372, 0.0032, 0.0144], ["C", 0.1704, 0.1736, 0.0152], ["C", 0.3332, 0.5075, 0.0124], ["C", 0.5028, 0.8402, 0.0113], ["C", 0.5008, 0.3342, 0.013], ["C", 0.6651, 0.6688, 0.015], ["C", 0.8395, 0.003, 0.0131], ["C", 0.6728, 0.1718, 0.0135], ["C", 0.8328, 0.509, 0.0147], ["C", 0.002, 0.8374, 0.0146], ["C", 0.0005, 0.3395, 0.0157], ["Si", 0.1664, 0.666, 0.0569], ["Si", 0.3348, 0.0008, 0.0564], ["Si", 0.1671, 0.1675, 0.0569], ["Si", 0.3335, 0.5022, 0.0558], ["Si", 0.5004, 0.8347, 0.0551], ["Si", 0.5001, 0.3332, 0.0562], ["Si", 0.6663, 0.6669, 0.0567], ["Si", 0.8345, 0.0004, 0.056], ["Si", 0.6674, 0.1669, 0.056], ["Si", 0.8332, 0.5019, 0.0567], ["Si", 0.9999, 0.8339, 0.0567], ["Si", 0.9998, 0.3343, 0.0571], ["C", 0.1667, 0.5, 0.0703], ["C", 0.3333, 0.8333, 0.0703], ["C", 0.1667, 1.0, 0.0703], ["C", 0.3333, 0.3333, 0.0703], ["C", 0.5, 0.6667, 0.0703], ["C", 0.5, 0.1667, 0.0703], ["C", 0.6667, 0.5, 0.0703], ["C", 0.8333, 0.8333, 0.0703], ["C", 0.6667, 1.0, 0.0703], ["C", 0.8333, 0.3333, 0.0703], ["C", 0.0, 0.6667, 0.0703], ["C", 0.0, 0.1667, 0.0703], ["Si", 0.1667, 0.5, 0.1127], ["Si", 0.3333, 0.8333, 0.1127], ["Si", 0.1667, 1.0, 0.1127], ["Si", 0.3333, 0.3333, 0.1127], ["Si", 0.5, 0.6667, 0.1127], ["Si", 0.5, 0.1667, 0.1127], ["Si", 0.6667, 0.5, 0.1127], ["Si", 0.8333, 0.8333, 0.1127], ["Si", 0.6667, 1.0, 0.1127], ["Si", 0.8333, 0.3333, 0.1127], ["Si", 0.0, 0.6667, 0.1127], ["Si", 0.0, 0.1667, 0.1127], ["C", 0.1667, 0.6667, 0.1268], ["C", 0.3333, 0.0, 0.1268], ["C", 0.1667, 0.1667, 0.1268], ["C", 0.3333, 0.5, 0.1268], ["C", 0.5, 0.8333, 0.1268], ["C", 0.5, 0.3333, 0.1268], ["C", 0.6667, 0.6667, 0.1268], ["C", 0.8333, 0.0, 0.1268], ["C", 0.6667, 0.1667, 0.1268], ["C", 0.8333, 0.5, 0.1268], ["C", 0.0, 0.8333, 0.1268], ["C", 0.0, 0.3333, 0.1268], ["Si", 0.1667, 0.6667, 0.169], ["Si", 0.3333, 0.0, 0.169], ["Si", 0.1667, 0.1667, 0.169], ["Si", 0.3333, 0.5, 0.169], ["Si", 0.5, 0.8333, 0.169], ["Si", 0.5, 0.3333, 0.169], ["Si", 0.6667, 0.6667, 0.169], ["Si", 0.8333, 0.0, 0.169], ["Si", 0.6667, 0.1667, 0.169], ["Si", 0.8333, 0.5, 0.169], ["Si", 0.0, 0.8333, 0.169], ["Si", 0.0, 0.3333, 0.169], ["C", 1.0, 0.5, 0.183], ["C", 0.1667, 0.8333, 0.183], ["C", 0.0, 0.0, 0.183], ["C", 0.1667, 0.3333, 0.183], ["C", 0.3333, 0.6667, 0.183], ["C", 0.3333, 0.1667, 0.183], ["C", 0.5, 0.5, 0.183], ["C", 0.6667, 0.8333, 0.183], ["C", 0.5, 1.0, 0.183], ["C", 0.6667, 0.3333, 0.183], ["C", 0.8333, 0.6667, 0.183], ["C", 0.8333, 0.1667, 0.183], ["Si", 1.0, 0.5, 0.2254], ["Si", 0.1667, 0.8333, 0.2254], ["Si", 0.0, 0.0, 0.2254], ["Si", 0.1667, 0.3333, 0.2254], ["Si", 0.3333, 0.6667, 0.2254], ["Si", 0.3333, 0.1667, 0.2254], ["Si", 0.5, 0.5, 0.2254], ["Si", 0.6667, 0.8333, 0.2254], ["Si", 0.5, 1.0, 0.2254], ["Si", 0.6667, 0.3333, 0.2254], ["Si", 0.8333, 0.6667, 0.2254], ["Si", 0.8333, 0.1667, 0.2254], ["C", 0.1667, 0.6667, 0.2395], ["C", 0.3333, 0.0, 0.2395], ["C", 0.1667, 0.1667, 0.2395], ["C", 0.3333, 0.5, 0.2395], ["C", 0.5, 0.8333, 0.2395], ["C", 0.5, 0.3333, 0.2395], ["C", 0.6667, 0.6667, 0.2395], ["C", 0.8333, 0.0, 0.2395], ["C", 0.6667, 0.1667, 0.2395], ["C", 0.8333, 0.5, 0.2395], ["C", 0.0, 0.8333, 0.2395], ["C", 0.0, 0.3333, 0.2395], ["H", 0.1667, 0.6667, 0.2634], ["H", 0.3333, 0.0, 0.2634], ["H", 0.1667, 0.1667, 0.2634], ["H", 0.3333, 0.5, 0.2634], ["H", 0.5, 0.8333, 0.2634], ["H", 0.5, 0.3333, 0.2634], ["H", 0.6667, 0.6667, 0.2634], ["H", 0.8333, 0.0, 0.2634], ["H", 0.6667, 0.1667, 0.2634], ["H", 0.8333, 0.5, 0.2634], ["H", 0.0, 0.8333, 0.2634], ["H", 0.0, 0.3333, 0.2634], ["Dy", 0.3222, 0.7683, 0.8594], ["O", 0.1313, 0.3393, 0.6488], ["O", 0.2019, 0.0719, 0.6938], ["B", 0.3053, 0.5791, 0.6768], ["B", 0.375, 0.5565, 0.8911], ["B", 0.9429, 0.5701, 0.8393], ["Dy", 0.5878, 0.1867, 0.9209], ["O", 0.652, 0.6172, 0.6944], ["O", 0.0711, 0.5661, 0.8399], ["O", 0.9103, 0.4409, 0.7302], ["Dy", 0.9997, 0.4175, 0.8871], ["O", 0.9023, 0.6437, 0.8195], ["O", 0.6828, 0.7055, 0.8564], ["O", 0.7422, 0.1309, 0.8976], ["Dy", 0.8368, 0.8488, 0.685], ["O", 0.1729, 0.8285, 0.9665], ["O", 0.403, 0.2797, 0.716], ["Dy", 0.6367, 0.1136, 0.7919], ["O", 0.6092, 0.8954, 0.728], ["O", 0.2338, 0.7925, 0.9191], ["B", 0.4434, 0.7153, 0.793], ["B", 0.7488, 0.0203, 0.7308], ["O", 0.0388, 0.0138, 0.6516], ["B", 0.3429, 0.9913, 0.7975], ["O", 0.1871, 0.9967, 0.9221], ["O", 0.1524, 0.4995, 0.7723], ["B", 0.1807, 0.0434, 0.9504], ["B", 0.6169, 0.7702, 0.8684], ["O", 0.0496, 0.0121, 0.9638], ["O", 0.8272, 0.7012, 0.9635], ["B", 0.4536, 0.3667, 0.8899], ["O", 0.7682, 0.1247, 0.7506], ["O", 0.0211, 0.7601, 0.695], ["B", 0.063, 0.4032, 0.6669], ["O", 0.5362, 0.8519, 0.7795], ["B", 0.5427, 0.0943, 0.6771], ["O", 0.8578, 0.0307, 0.7133], ["O", 0.5038, 0.5021, 0.9646], ["O", 0.0339, 0.2032, 0.7774], ["O", 0.1082, 0.0977, 0.8709], ["O", 0.2376, 0.5436, 0.8836], ["Dy", 0.0181, 0.3045, 0.7348], ["B", 0.8363, 0.4207, 0.9495], ["O", 0.3275, 0.6527, 0.6505], ["O", 0.9211, 0.7941, 0.7392], ["O", 0.1402, 0.3253, 0.9654], ["O", 0.852, 0.1643, 0.811], ["B", 0.6426, 0.3797, 0.7887], ["O", 0.2107, 0.9001, 0.8757], ["O", 0.9677, 0.4928, 0.9646], ["O", 0.2041, 0.9728, 0.8029], ["O", 0.9396, 0.2973, 0.6855], ["O", 0.4767, 0.3729, 0.9206], ["B", 0.2056, 0.8966, 0.9058], ["B", 0.2408, 0.7726, 0.9494], ["O", 0.6994, 0.4527, 0.7268], ["B", 0.5033, 0.8476, 0.7487], ["O", 0.4197, 0.0388, 0.7724], ["O", 0.3092, 0.1437, 0.964], ["O", 0.0011, 0.4833, 0.65], ["B", 0.0272, 0.7836, 0.7263], ["B", 0.1525, 0.7976, 0.6795], ["Dy", 0.5084, 0.4827, 0.7369], ["O", 0.8421, 0.4856, 0.8607], ["O", 0.8912, 0.9639, 0.7983], ["B", 0.1804, 0.0846, 0.6642], ["O", 0.7356, 0.3525, 0.7709], ["B", 0.0111, 0.2586, 0.9497], ["O", 0.6891, 0.8351, 0.6512], ["B", 0.3564, 0.157, 0.7019], ["B", 0.5351, 0.5827, 0.6764], ["O", 0.8245, 0.3956, 0.9203], ["B", 0.4547, 0.4759, 0.9359], ["Dy", 0.8082, 0.4937, 0.6825], ["O", 0.4146, 0.4534, 0.8753], ["O", 0.6875, 0.9253, 0.8699], ["Dy", 0.6592, 0.5055, 0.8405], ["O", 0.6722, 0.3426, 0.6499], ["O", 0.5053, 0.0178, 0.6508], ["O", 0.8759, 0.1886, 0.9642], ["O", 0.3891, 0.6938, 0.82], ["O", 0.5161, 0.0417, 0.961], ["O", 0.6926, 0.8289, 0.9636], ["O", 0.409, 0.983, 0.8245], ["B", 0.8091, 0.1937, 0.6735], ["O", 0.2602, 0.8011, 0.6964], ["O", 0.4244, 0.5897, 0.6916], ["Dy", 0.0872, 0.3728, 0.8133], ["O", 0.8308, 0.846, 0.9211], ["O", 0.6122, 0.4873, 0.785], ["O", 0.4973, 0.9819, 0.8856], ["O", 0.304, 0.1645, 0.648], ["O", 0.2128, 0.2659, 0.8314], ["O", 0.3595, 0.7837, 0.7422], ["Dy", 0.298, 0.1016, 0.8466], ["B", 0.1176, 0.2109, 0.8545], ["O", 0.0197, 0.2575, 0.8602], ["O", 0.396, 0.5462, 0.9229], ["O", 0.8145, 0.1403, 0.6468], ["O", 0.8438, 0.6713, 0.6503], ["O", 0.4412, 0.0974, 0.6948], ["O", 0.5075, 0.5119, 0.6498], ["O", 0.4151, 0.6008, 0.773], ["O", 0.0163, 0.2568, 0.9199], ["O", 0.3055, 0.7015, 0.9621], ["O", 0.4884, 0.2761, 0.8749], ["B", 0.2578, 0.7962, 0.727], ["O", 0.1436, 0.7953, 0.7423], ["B", 0.6344, 0.0101, 0.8837], ["B", 0.7851, 0.7919, 0.9481], ["B", 0.7848, 0.4158, 0.7423], ["O", 0.7003, 0.3533, 0.9643], ["O", 0.5986, 0.2952, 0.814], ["Dy", 0.9822, 0.8358, 0.7882], ["Dy", 0.9067, 0.0426, 0.8962], ["B", 0.2742, 0.5055, 0.7617], ["O", 0.4816, 0.7077, 0.881], ["B", 0.9197, 0.1023, 0.7946], ["O", 0.17, 0.4972, 0.6889], ["O", 0.2685, 0.4118, 0.741], ["O", 0.1657, 0.8272, 0.6503], ["O", 0.6839, 0.1578, 0.6886]]}, "structure_after_r2scan": {"lattice_angstrom": [[9.228, 5.328, 0.0], [-9.228, 5.328, 0.0], [0.0, 0.0, 44.688]], "sites_fractional": [["Si", 0.9968, 0.4945, 0.6133], ["Si", 0.1651, 0.8292, 0.6136], ["Si", 0.0051, 0.0016, 0.613], ["Si", 0.1589, 0.3343, 0.6134], ["Si", 0.3343, 0.6643, 0.614], ["Si", 0.3292, 0.167, 0.612], ["Si", 0.5006, 0.5006, 0.6129], ["Si", 0.6705, 0.8319, 0.6151], ["Si", 0.5019, 0.0021, 0.6143], ["Si", 0.6662, 0.3329, 0.6139], ["Si", 0.8327, 0.6648, 0.6138], ["Si", 0.8304, 0.1626, 0.6114], ["C", 0.1662, 0.6639, 0.6002], ["C", 0.332, 0.9986, 0.6002], ["C", 0.1647, 0.1696, 0.5988], ["C", 0.3317, 0.4979, 0.5996], ["C", 0.5014, 0.8336, 0.6011], ["C", 0.4985, 0.3323, 0.5998], ["C", 0.6668, 0.6657, 0.5992], ["C", 0.8359, 0.9978, 0.5995], ["C", 0.6652, 0.1662, 0.5989], ["C", 0.8334, 0.4994, 0.5995], ["C", 0.0008, 0.8329, 0.5997], ["C", 0.9952, 0.331, 0.5979], ["Si", 0.1665, 0.6661, 0.5574], ["Si", 0.3331, 0.9994, 0.5573], ["Si", 0.1658, 0.1675, 0.5567], ["Si", 0.3329, 0.4995, 0.5572], ["Si", 0.5005, 0.8333, 0.5578], ["Si", 0.4999, 0.3332, 0.5572], ["Si", 0.6667, 0.6666, 0.5572], ["Si", 0.834, 0.9991, 0.5571], ["Si", 0.6662, 0.1668, 0.5569], ["Si", 0.8334, 0.4997, 0.5572], ["Si", 0.9999, 0.8331, 0.5572], ["Si", 0.999, 0.333, 0.5565], ["C", 0.1667, 0.5, 0.5429], ["C", 0.3333, 0.8333, 0.5429], ["C", 0.1667, 1.0, 0.5429], ["C", 0.3333, 0.3333, 0.5429], ["C", 0.5, 0.6667, 0.5429], ["C", 0.5, 0.1667, 0.5429], ["C", 0.6667, 0.5, 0.5429], ["C", 0.8333, 0.8333, 0.5429], ["C", 0.6667, 1.0, 0.5429], ["C", 0.8333, 0.3333, 0.5429], ["C", 0.0, 0.6667, 0.5429], ["C", 0.0, 0.1667, 0.5429], ["Si", 0.1667, 0.5, 0.5005], ["Si", 0.3333, 0.8333, 0.5005], ["Si", 0.1667, 1.0, 0.5005], ["Si", 0.3333, 0.3333, 0.5005], ["Si", 0.5, 0.6667, 0.5005], ["Si", 0.5, 0.1667, 0.5005], ["Si", 0.6667, 0.5, 0.5005], ["Si", 0.8333, 0.8333, 0.5005], ["Si", 0.6667, 1.0, 0.5005], ["Si", 0.8333, 0.3333, 0.5005], ["Si", 0.0, 0.6667, 0.5005], ["Si", 0.0, 0.1667, 0.5005], ["C", 0.1667, 0.6667, 0.4864], ["C", 0.3333, 0.0, 0.4864], ["C", 0.1667, 0.1667, 0.4864], ["C", 0.3333, 0.5, 0.4864], ["C", 0.5, 0.8333, 0.4864], ["C", 0.5, 0.3333, 0.4864], ["C", 0.6667, 0.6667, 0.4864], ["C", 0.8333, 0.0, 0.4864], ["C", 0.6667, 0.1667, 0.4864], ["C", 0.8333, 0.5, 0.4864], ["C", 0.0, 0.8333, 0.4864], ["C", 0.0, 0.3333, 0.4864], ["Si", 0.1667, 0.6667, 0.4442], ["Si", 0.3333, 0.0, 0.4442], ["Si", 0.1667, 0.1667, 0.4442], ["Si", 0.3333, 0.5, 0.4442], ["Si", 0.5, 0.8333, 0.4442], ["Si", 0.5, 0.3333, 0.4442], ["Si", 0.6667, 0.6667, 0.4442], ["Si", 0.8333, 0.0, 0.4442], ["Si", 0.6667, 0.1667, 0.4442], ["Si", 0.8333, 0.5, 0.4442], ["Si", 0.0, 0.8333, 0.4442], ["Si", 0.0, 0.3333, 0.4442], ["C", 1.0, 0.5, 0.4302], ["C", 0.1667, 0.8333, 0.4302], ["C", 0.0, 0.0, 0.4302], ["C", 0.1667, 0.3333, 0.4302], ["C", 0.3333, 0.6667, 0.4302], ["C", 0.3333, 0.1667, 0.4302], ["C", 0.5, 0.5, 0.4302], ["C", 0.6667, 0.8333, 0.4302], ["C", 0.5, 1.0, 0.4302], ["C", 0.6667, 0.3333, 0.4302], ["C", 0.8333, 0.6667, 0.4302], ["C", 0.8333, 0.1667, 0.4302], ["Si", 1.0, 0.5, 0.3879], ["Si", 0.1667, 0.8333, 0.3879], ["Si", 0.0, 0.0, 0.3879], ["Si", 0.1667, 0.3333, 0.3879], ["Si", 0.3333, 0.6667, 0.3879], ["Si", 0.3333, 0.1667, 0.3879], ["Si", 0.5, 0.5, 0.3879], ["Si", 0.6667, 0.8333, 0.3879], ["Si", 0.5, 1.0, 0.3879], ["Si", 0.6667, 0.3333, 0.3879], ["Si", 0.8333, 0.6667, 0.3879], ["Si", 0.8333, 0.1667, 0.3879], ["C", 0.1667, 0.6667, 0.3737], ["C", 0.3333, 0.0, 0.3737], ["C", 0.1667, 0.1667, 0.3737], ["C", 0.3333, 0.5, 0.3737], ["C", 0.5, 0.8333, 0.3737], ["C", 0.5, 0.3333, 0.3737], ["C", 0.6667, 0.6667, 0.3737], ["C", 0.8333, 0.0, 0.3737], ["C", 0.6667, 0.1667, 0.3737], ["C", 0.8333, 0.5, 0.3737], ["C", 0.0, 0.8333, 0.3737], ["C", 0.0, 0.3333, 0.3737], ["H", 0.1667, 0.6667, 0.3498], ["H", 0.3333, 0.0, 0.3498], ["H", 0.1667, 0.1667, 0.3498], ["H", 0.3333, 0.5, 0.3498], ["H", 0.5, 0.8333, 0.3498], ["H", 0.5, 0.3333, 0.3498], ["H", 0.6667, 0.6667, 0.3498], ["H", 0.8333, 0.0, 0.3498], ["H", 0.6667, 0.1667, 0.3498], ["H", 0.8333, 0.5, 0.3498], ["H", 0.0, 0.8333, 0.3498], ["H", 0.0, 0.3333, 0.3498], ["Si", 0.9953, 0.4997, 0.0012], ["Si", 0.1682, 0.8309, 0.0027], ["Si", 0.0097, 0.0021, 0.9999], ["Si", 0.1638, 0.3339, 0.001], ["Si", 0.3302, 0.6719, 0.9985], ["Si", 0.3301, 0.1619, 0.9999], ["Si", 0.4985, 0.5011, 0.9994], ["Si", 0.6713, 0.832, 0.9989], ["Si", 0.5061, 0.0076, 0.9962], ["Si", 0.6725, 0.3362, 0.0001], ["Si", 0.8311, 0.6711, 0.9999], ["Si", 0.8418, 0.169, 1.0], ["C", 0.1642, 0.6633, 0.0151], ["C", 0.337, 0.0003, 0.014], ["C", 0.1695, 0.1698, 0.0147], ["C", 0.3321, 0.5032, 0.0125], ["C", 0.5033, 0.8368, 0.0111], ["C", 0.5002, 0.3318, 0.0118], ["C", 0.664, 0.6651, 0.0146], ["C", 0.8386, 0.0003, 0.0129], ["C", 0.6723, 0.1687, 0.0129], ["C", 0.8323, 0.5047, 0.0144], ["C", 0.0015, 0.8337, 0.0143], ["C", 0.0003, 0.3362, 0.0152], ["Si", 0.166, 0.6653, 0.0568], ["Si", 0.3348, 0.0003, 0.0561], ["Si", 0.1669, 0.1669, 0.0566], ["Si", 0.333, 0.5012, 0.0557], ["Si", 0.5006, 0.8341, 0.055], ["Si", 0.5, 0.3327, 0.0556], ["Si", 0.6659, 0.6661, 0.0563], ["Si", 0.8345, 1.0, 0.0558], ["Si", 0.6675, 0.1665, 0.0557], ["Si", 0.833, 0.5011, 0.0565], ["Si", 0.9998, 0.8333, 0.0565], ["Si", 0.9998, 0.3338, 0.0568], ["C", 0.1667, 0.5, 0.0703], ["C", 0.3333, 0.8333, 0.0703], ["C", 0.1667, 1.0, 0.0703], ["C", 0.3333, 0.3333, 0.0703], ["C", 0.5, 0.6667, 0.0703], ["C", 0.5, 0.1667, 0.0703], ["C", 0.6667, 0.5, 0.0703], ["C", 0.8333, 0.8333, 0.0703], ["C", 0.6667, 1.0, 0.0703], ["C", 0.8333, 0.3333, 0.0703], ["C", 0.0, 0.6667, 0.0703], ["C", 0.0, 0.1667, 0.0703], ["Si", 0.1667, 0.5, 0.1127], ["Si", 0.3333, 0.8333, 0.1127], ["Si", 0.1667, 1.0, 0.1127], ["Si", 0.3333, 0.3333, 0.1127], ["Si", 0.5, 0.6667, 0.1127], ["Si", 0.5, 0.1667, 0.1127], ["Si", 0.6667, 0.5, 0.1127], ["Si", 0.8333, 0.8333, 0.1127], ["Si", 0.6667, 1.0, 0.1127], ["Si", 0.8333, 0.3333, 0.1127], ["Si", 0.0, 0.6667, 0.1127], ["Si", 0.0, 0.1667, 0.1127], ["C", 0.1667, 0.6667, 0.1268], ["C", 0.3333, 0.0, 0.1268], ["C", 0.1667, 0.1667, 0.1268], ["C", 0.3333, 0.5, 0.1268], ["C", 0.5, 0.8333, 0.1268], ["C", 0.5, 0.3333, 0.1268], ["C", 0.6667, 0.6667, 0.1268], ["C", 0.8333, 0.0, 0.1268], ["C", 0.6667, 0.1667, 0.1268], ["C", 0.8333, 0.5, 0.1268], ["C", 0.0, 0.8333, 0.1268], ["C", 0.0, 0.3333, 0.1268], ["Si", 0.1667, 0.6667, 0.169], ["Si", 0.3333, 0.0, 0.169], ["Si", 0.1667, 0.1667, 0.169], ["Si", 0.3333, 0.5, 0.169], ["Si", 0.5, 0.8333, 0.169], ["Si", 0.5, 0.3333, 0.169], ["Si", 0.6667, 0.6667, 0.169], ["Si", 0.8333, 0.0, 0.169], ["Si", 0.6667, 0.1667, 0.169], ["Si", 0.8333, 0.5, 0.169], ["Si", 0.0, 0.8333, 0.169], ["Si", 0.0, 0.3333, 0.169], ["C", 1.0, 0.5, 0.183], ["C", 0.1667, 0.8333, 0.183], ["C", 0.0, 0.0, 0.183], ["C", 0.1667, 0.3333, 0.183], ["C", 0.3333, 0.6667, 0.183], ["C", 0.3333, 0.1667, 0.183], ["C", 0.5, 0.5, 0.183], ["C", 0.6667, 0.8333, 0.183], ["C", 0.5, 1.0, 0.183], ["C", 0.6667, 0.3333, 0.183], ["C", 0.8333, 0.6667, 0.183], ["C", 0.8333, 0.1667, 0.183], ["Si", 1.0, 0.5, 0.2254], ["Si", 0.1667, 0.8333, 0.2254], ["Si", 0.0, 0.0, 0.2254], ["Si", 0.1667, 0.3333, 0.2254], ["Si", 0.3333, 0.6667, 0.2254], ["Si", 0.3333, 0.1667, 0.2254], ["Si", 0.5, 0.5, 0.2254], ["Si", 0.6667, 0.8333, 0.2254], ["Si", 0.5, 1.0, 0.2254], ["Si", 0.6667, 0.3333, 0.2254], ["Si", 0.8333, 0.6667, 0.2254], ["Si", 0.8333, 0.1667, 0.2254], ["C", 0.1667, 0.6667, 0.2395], ["C", 0.3333, 0.0, 0.2395], ["C", 0.1667, 0.1667, 0.2395], ["C", 0.3333, 0.5, 0.2395], ["C", 0.5, 0.8333, 0.2395], ["C", 0.5, 0.3333, 0.2395], ["C", 0.6667, 0.6667, 0.2395], ["C", 0.8333, 0.0, 0.2395], ["C", 0.6667, 0.1667, 0.2395], ["C", 0.8333, 0.5, 0.2395], ["C", 0.0, 0.8333, 0.2395], ["C", 0.0, 0.3333, 0.2395], ["H", 0.1667, 0.6667, 0.2634], ["H", 0.3333, 0.0, 0.2634], ["H", 0.1667, 0.1667, 0.2634], ["H", 0.3333, 0.5, 0.2634], ["H", 0.5, 0.8333, 0.2634], ["H", 0.5, 0.3333, 0.2634], ["H", 0.6667, 0.6667, 0.2634], ["H", 0.8333, 0.0, 0.2634], ["H", 0.6667, 0.1667, 0.2634], ["H", 0.8333, 0.5, 0.2634], ["H", 0.0, 0.8333, 0.2634], ["H", 0.0, 0.3333, 0.2634], ["Dy", 0.3244, 0.7536, 0.8592], ["O", 0.1312, 0.3393, 0.6493], ["O", 0.1977, 0.0482, 0.6931], ["B", 0.3051, 0.5777, 0.6765], ["B", 0.3776, 0.5308, 0.8863], ["B", 0.9282, 0.5351, 0.8387], ["Dy", 0.6013, 0.1681, 0.9195], ["O", 0.6484, 0.6062, 0.6944], ["O", 0.0639, 0.547, 0.8415], ["O", 0.8816, 0.4043, 0.7375], ["Dy", 0.9833, 0.3742, 0.8839], ["O", 0.886, 0.6095, 0.8198], ["O", 0.6884, 0.6842, 0.8536], ["O", 0.7586, 0.1209, 0.893], ["Dy", 0.8357, 0.8391, 0.6842], ["O", 0.1737, 0.821, 0.9662], ["O", 0.3869, 0.249, 0.7191], ["Dy", 0.6071, 0.0744, 0.7918], ["O", 0.5916, 0.877, 0.7264], ["O", 0.2395, 0.7846, 0.9192], ["B", 0.4264, 0.679, 0.7907], ["B", 0.733, 0.9958, 0.7312], ["O", 0.0362, 0.0073, 0.6515], ["B", 0.3168, 0.9405, 0.7965], ["O", 0.1775, 0.9806, 0.9215], ["O", 0.1443, 0.4813, 0.7722], ["B", 0.175, 0.0316, 0.9499], ["B", 0.6238, 0.7487, 0.8664], ["O", 0.0438, 0.0029, 0.963], ["O", 0.8242, 0.6894, 0.9634], ["B", 0.4625, 0.345, 0.8918], ["O", 0.752, 0.0926, 0.7528], ["O", 0.0123, 0.7453, 0.6956], ["B", 0.0623, 0.4016, 0.6681], ["O", 0.5188, 0.8141, 0.7776], ["B", 0.5447, 0.0842, 0.6774], ["O", 0.8449, 0.0104, 0.7141], ["O", 0.4933, 0.5072, 0.9634], ["O", 0.0026, 0.2139, 0.7901], ["O", 0.1067, 0.0657, 0.866], ["O", 0.24, 0.5064, 0.875], ["Dy", 0.987, 0.2759, 0.7424], ["B", 0.8401, 0.4103, 0.949], ["O", 0.3355, 0.6545, 0.6504], ["O", 0.9175, 0.7779, 0.7411], ["O", 0.1398, 0.3187, 0.9646], ["O", 0.7812, 0.0884, 0.8168], ["B", 0.5878, 0.3302, 0.789], ["O", 0.2247, 0.8929, 0.8759], ["O", 0.9697, 0.4884, 0.9641], ["O", 0.1878, 0.9368, 0.8041], ["O", 0.9412, 0.2954, 0.6875], ["O", 0.4788, 0.3642, 0.9222], ["B", 0.2103, 0.8878, 0.9058], ["B", 0.2428, 0.7644, 0.9497], ["O", 0.6855, 0.4353, 0.7267], ["B", 0.4854, 0.8151, 0.7469], ["O", 0.3858, 0.9782, 0.7706], ["O", 0.303, 0.1323, 0.9632], ["O", 0.9929, 0.476, 0.6505], ["B", 0.0178, 0.76, 0.7276], ["B", 0.1463, 0.7908, 0.6799], ["Dy", 0.4902, 0.4582, 0.7357], ["O", 0.8224, 0.4341, 0.8576], ["O", 0.9053, 0.9621, 0.8018], ["B", 0.1778, 0.0734, 0.6641], ["O", 0.6715, 0.2969, 0.7699], ["B", 0.0119, 0.2446, 0.9489], ["O", 0.6908, 0.8313, 0.651], ["B", 0.3488, 0.1333, 0.7028], ["B", 0.532, 0.5732, 0.6762], ["O", 0.831, 0.3756, 0.9199], ["B", 0.4491, 0.4674, 0.9347], ["Dy", 0.8008, 0.488, 0.6823], ["O", 0.435, 0.432, 0.8735], ["O", 0.699, 0.902, 0.87], ["Dy", 0.6467, 0.4745, 0.8399], ["O", 0.6685, 0.3365, 0.65], ["O", 0.5087, 0.0127, 0.6507], ["O", 0.8759, 0.1823, 0.9632], ["O", 0.3642, 0.6504, 0.8174], ["O", 0.5165, 0.0321, 0.9602], ["O", 0.699, 0.8269, 0.9629], ["O", 0.3911, 0.9355, 0.8229], ["B", 0.8137, 0.1904, 0.6747], ["O", 0.2556, 0.7964, 0.6965], ["O", 0.4199, 0.577, 0.6914], ["Dy", 0.1555, 0.41, 0.8183], ["O", 0.8258, 0.8234, 0.9198], ["O", 0.5786, 0.4513, 0.7866], ["O", 0.5118, 0.9643, 0.8831], ["O", 0.3013, 0.1597, 0.6484], ["O", 0.2352, 0.252, 0.8309], ["O", 0.3423, 0.7386, 0.7396], ["Dy", 0.3128, 0.0874, 0.8444], ["B", 0.1229, 0.184, 0.8505], ["O", 0.0251, 0.2317, 0.8556], ["O", 0.3862, 0.5259, 0.9185], ["O", 0.8207, 0.1424, 0.6474], ["O", 0.8396, 0.6647, 0.6501], ["O", 0.442, 0.0855, 0.695], ["O", 0.5071, 0.5058, 0.6494], ["O", 0.4001, 0.5642, 0.771], ["O", 0.0186, 0.2316, 0.919], ["O", 0.3061, 0.6923, 0.9622], ["O", 0.4926, 0.2449, 0.8796], ["B", 0.2444, 0.7661, 0.7265], ["O", 0.1279, 0.7542, 0.7424], ["B", 0.6493, 0.9942, 0.8807], ["B", 0.7843, 0.78, 0.9478], ["B", 0.7499, 0.38, 0.7441], ["O", 0.703, 0.3466, 0.9631], ["O", 0.5374, 0.2436, 0.8142], ["Dy", 0.9646, 0.8122, 0.791], ["Dy", 0.919, 0.0197, 0.8945], ["B", 0.2559, 0.4774, 0.7592], ["O", 0.4831, 0.6838, 0.8765], ["B", 0.894, 0.0854, 0.8032], ["O", 0.1699, 0.5039, 0.6884], ["O", 0.2415, 0.3799, 0.7388], ["O", 0.1594, 0.8225, 0.6507], ["O", 0.6851, 0.1476, 0.6894]]}, "definitions": "The barrier for holes is the channel's valence edge less the insulator's, and that for electrons is the insulator's conduction edge less the channel's. By our own rule, the glass's valence edge passes over one filled level for every 20 anions, which in oxides usually puts it 0.2 to 0.7 eV under the highest, and with nitrogen can put it further. Its conduction edge passes over up to as many empty levels that are spread over fewer than ten atoms.", "run_times": ["r²SCAN and HSE06 on the channel's crystal in our DFT code (8 atoms): 8 s on 16 vCPUs (Intel Xeon).", "melt, quench and vibrations of the glass with PET-MAD, 6 runs (125 atoms): 1,876 to 4,051 s each on 4 vCPUs (AMD EPYC, Intel Xeon).", "r²SCAN relaxation of the glass in our DFT code, 6 runs (125 atoms): 214 to 1,326 s each on 16 vCPUs (AMD EPYC, Intel Xeon).", "levels of the glass in our DFT code, once with HSE06 and twice with dielectric-dependent PBE0, 6 runs (125 atoms): 291 to 507 s each on 16 vCPUs (AMD EPYC, Intel Xeon).", "melt and quench of the insulator on the channel with PET-MAD, 10 runs (290 atoms): 1,054 to 2,074 s each on 16 vCPUs (AMD EPYC, Intel Xeon).", "r²SCAN relaxation of the stack in our DFT code, 10 runs (386 atoms): 244 to 635 s each on 16 vCPUs (AMD EPYC, Intel Xeon)."]}